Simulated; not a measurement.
{"material": "amorphous SiO₂/largely crystalline HfO₂ with an oxide layer of 50% La and 50% Lu, at 3.6×10¹⁴ cations/cm²", "family": "thinner and thicker dipole layers between amorphous silica and largely crystalline hafnia", "design": {"dopant": "Lu", "codopant": "La", "share": 50, "cations": 4}, "added_cations_1e14_per_cm2": {"La": 1.81, "Lu": 1.81}, "method": "Learned potentials made this structure. NEP89 quenched the two films, and PET-MAD relaxed them, and then, with every mass set to 25 u, melted the middle of the stack at 5000 K, held it at 3200 K for 4.5 ps, cooled it to 1400 K in 9 ps and then to 100 K, and relaxed it. r²SCAN at 500 eV (PAW, Γ point, dipole correction) then relaxed it for up to 12 steps, towards 0.12 eV/Å. Atoms tagged 0 stayed where the potentials put them, and those tagged 2 moved as one body. The undoped stacks' and crystalline oxides' values were calculated beforehand in the DFT code, with the same PAW files. A threshold shift is the vacuum step of a blank, which is the same stack with a layer of HfO₂, less this stack's. The blank's layer has as many cations as this one. What HSE06 adds to the blank is taken from a blank with eight. No cell was tested for whether bonds still join the silica to the hafnia.", "check_against_measurements": "At this dose the method failed its check. With La, Al and Y, mean shifts from the blank were 0.165 V off, where predicting no shift gives 0.166, though the three came out in the measured order. From the stack with no layer, which wasn't the check's zero, they were 0.05 V off. The measured values were interpolated or scaled from other doses, and the other elements and quantities are unchecked at this one. Measured with La alone, in other stacks: −55 mV for each 10¹⁴/cm² (Suarez-Segovia et al., IEEE Electron Device Letters), and −0.35 V from a cap of unknown dose (Sato et al., VLSI Symposium 2008). No measured shift was compared for Lu.", "limits": "There is no silicon channel, gate metal or fixed charge, and the layer was put at the interface by hand. The potentials have no explicit long-range electrostatics. PET-MAD's energies favour large dipoles more than r²SCAN's do, so it probably exaggerates differences between layers. The slab's free faces can set its gap. The melt's height is fixed by an assumed volume for each oxide, which the added thickness mostly repeats.", "note": "This is one small glass. Its step scatters from glass to glass by 0.6 to 1.2 V, depending on the layer, so only the mean of many is a prediction. A state's shares are as the DFT code divides it among the atoms, and another division would give other shares.", "zero_of_the_shifts": "The blank only adds HfO₂ to HfO₂, which should shift nothing, yet its vacuum step lies 0.21 ± 0.05 V from that of the stack with no layer, for an unknown cause. So the zero of these shifts is unsure by about that much, and those from the blank were mostly more negative than the measured ones.", "threshold_shift_of_all_cells_V": {"mean": -0.319, "standard_error": 0.07, "cells": 128, "mean_from_the_stack_with_no_layer": -0.106}, "r2SCAN": {"vacuum_step_hafnia_less_silica_eV": -1.817, "slab_gap_eV": 3.947, "highest_filled_state_shares": {"O": 0.92, "Si": 0.03, "Hf": 0.0, "Lu": 0.05, "La": 0.0}, "lowest_empty_state_shares": {"O": 0.4, "Si": 0.0, "Hf": 0.6, "Lu": 0.0, "La": 0.0}, "threshold_shift_V": 1.125, "largest_force_left_eV_per_angstrom": 0.322, "dopants": {"La": {"effective_coordination_number": 5.51, "oxygen_bond_angstrom": 2.468, "share_of_its_oxygens_on_Si": 0.18, "share_of_its_oxygens_on_Hf": 0.91}, "Lu": {"effective_coordination_number": 4.37, "oxygen_bond_angstrom": 2.145, "share_of_its_oxygens_on_Si": 0.4, "share_of_its_oxygens_on_Hf": 0.6}}, "Si_O_Si_bridges": 44, "oxygens_on_one_Si": 8, "O_O_bonds": 0}, "structure_from_the_learned_potentials": {"cell_angstrom": [10.5, 10.5, 28.0], "elements": "O Si O O Si O O O O O O O Si Si O O Si Si O O Si O O O O O O Si Si O Si Si O Si Si Si O Si O O O Si Si O O O O O Si Si O O Si Si O O O O O O Si O O O O Si O O O O Si O O O O Hf O O Hf O O O O O O O Hf O O O O O O Hf O O O O Hf O O O Hf Hf O O Hf Hf O O O O O O O O Hf O Hf O Hf Hf O Hf O Hf O Hf O Hf Hf O Hf O O Hf O Hf Hf O O Hf O Hf O O Lu O La O O O La Lu", "tags": "1110101000100111000001001001111110110001010111110001001000010100101100101222221122111122212121221122121111222111111212221222212121112121222112111111111111", "positions_angstrom": [[2.992, 3.651, 13.452], [1.807, 6.684, 11.048], [0.026, 1.164, 10.086], [10.174, 3.996, 5.321], [5.356, 1.424, 11.86], [6.128, 1.006, 5.799], [5.638, 1.576, 10.26], [4.032, 7.667, 8.422], [0.287, 7.834, 7.637], [8.171, 8.088, 7.987], [6.047, 0.152, 12.518], [9.475, 1.37, 5.712], [5.433, 10.312, 6.694], [2.746, 4.127, 9.468], [9.584, 9.099, 9.959], [8.983, 0.141, 11.938], [9.619, 8.668, 8.387], [2.504, 10.096, 6.955], [2.319, 4.42, 5.7], [2.261, 8.677, 6.153], [0.765, 8.012, 6.093], [6.978, 6.845, 10.126], [1.303, 0.606, 6.582], [10.314, 9.224, 5.482], [8.288, 7.465, 12.369], [5.412, 8.695, 6.376], [7.575, 3.194, 5.623], [2.936, 2.91, 12.006], [4.119, 8.176, 12.156], [3.645, 3.733, 10.768], [6.897, 6.768, 11.746], [9.261, 0.196, 10.38], [10.053, 3.893, 9.914], [4.936, 7.294, 7.118], [6.525, 3.998, 13.366], [0.582, 2.647, 10.243], [6.409, 2.52, 7.926], [6.594, 1.3, 8.987], [6.242, 6.45, 7.566], [1.763, 2.872, 9.158], [8.523, 5.543, 8.545], [9.822, 7.252, 13.053], [10.264, 0.127, 6.366], [8.043, 0.925, 9.57], [1.322, 2.788, 11.696], [3.178, 6.826, 11.922], [6.673, 5.313, 12.39], [5.722, 7.753, 12.294], [9.132, 2.937, 6.03], [0.816, 5.0, 5.954], [6.099, 10.469, 8.176], [1.809, 7.913, 10.001], [6.217, 2.586, 6.3], [9.75, 4.507, 8.419], [1.893, 5.391, 10.065], [9.269, 3.171, 7.634], [0.504, 5.069, 7.552], [4.152, 6.164, 6.242], [0.719, 6.55, 5.389], [4.03, 9.006, 10.727], [3.755, 4.588, 6.472], [5.882, 4.367, 14.835], [2.544, 9.824, 8.547], [3.454, 4.271, 8.036], [0.452, 6.796, 11.959], [7.463, 6.754, 8.558], [5.82, 2.829, 12.564], [8.039, 3.546, 13.752], [3.888, 0.28, 6.552], [4.923, 3.544, 5.974], [3.146, 8.617, 9.423], [9.679, 10.195, 7.829], [1.752, 1.204, 14.705], [2.817, 2.474, 20.659], [0.091, 2.466, 20.853], [4.221, 7.715, 21.149], [2.849, 0.717, 22.61], [8.1, 0.717, 22.61], [9.057, 4.46, 15.101], [3.557, 3.178, 16.615], [0.085, 5.962, 20.858], [8.095, 4.216, 22.624], [1.414, 5.48, 16.884], [9.066, 4.207, 19.016], [9.296, 0.735, 19.032], [1.62, 7.671, 18.371], [9.468, 4.212, 21.149], [2.845, 4.214, 22.619], [0.41, 0.711, 22.668], [4.203, 9.259, 16.921], [2.808, 5.96, 20.662], [0.31, 3.643, 15.252], [8.058, 5.96, 20.663], [2.683, 5.943, 18.477], [8.067, 2.476, 20.663], [0.091, 9.46, 20.85], [3.716, 1.481, 12.083], [1.645, 9.719, 16.668], [1.558, 2.465, 22.241], [8.097, 7.713, 22.614], [1.501, 4.212, 19.06], [5.656, 7.72, 22.679], [5.408, 7.616, 17.246], [2.814, 9.34, 18.36], [9.318, 9.316, 16.854], [1.217, 2.292, 17.327], [4.221, 4.216, 21.148], [6.809, 2.468, 22.246], [5.337, 9.465, 20.857], [9.239, 5.62, 16.866], [6.374, 8.607, 15.75], [9.011, 2.787, 16.832], [6.908, 7.95, 18.555], [4.076, 4.257, 18.952], [6.57, 5.812, 17.297], [0.406, 7.714, 22.674], [5.246, 4.342, 16.732], [5.661, 0.716, 22.671], [9.473, 7.711, 21.146], [5.654, 4.216, 22.678], [6.351, 0.071, 15.99], [4.226, 0.718, 21.145], [2.845, 7.713, 22.616], [6.805, 5.965, 22.249], [5.342, 2.469, 20.856], [7.949, 2.298, 18.489], [5.334, 5.968, 20.862], [8.338, 9.447, 18.541], [2.815, 9.464, 20.66], [0.168, 4.045, 17.594], [8.098, 6.126, 18.544], [7.96, 0.424, 14.91], [1.557, 9.461, 22.241], [4.799, 0.945, 15.298], [8.067, 9.464, 20.662], [2.22, 3.012, 15.122], [0.403, 4.212, 22.675], [9.478, 0.712, 21.144], [6.807, 9.465, 22.243], [3.52, 0.752, 18.915], [6.334, 3.091, 17.79], [1.553, 5.96, 22.245], [4.098, 7.694, 18.986], [2.842, 2.628, 18.542], [10.042, 8.548, 13.98], [9.68, 6.022, 14.123], [3.214, 10.152, 15.051], [7.031, 0.446, 17.873], [10.188, 0.742, 15.879], [3.582, 8.903, 13.458], [9.374, 7.628, 18.994], [4.062, 6.077, 16.893], [0.311, 7.614, 16.348], [7.754, 9.677, 13.178]]}, "structure_after_r2SCAN": {"cell_angstrom": [10.5, 10.5, 28.0], "elements": "O Si O O Si O O O O O O O Si Si O O Si Si O O Si O O O O O O Si Si O Si Si O Si Si Si O Si O O O Si Si O O O O O Si Si O O Si Si O O O O O O Si O O O O Si O O O O Si O O O O Hf O O Hf O O O O O O O Hf O O O O O O Hf O O O O Hf O O O Hf Hf O O Hf Hf O O O O O O O O Hf O Hf O Hf Hf O Hf O Hf O Hf O Hf Hf O Hf O O Hf O Hf Hf O O Hf O Hf O O Lu O La O O O La Lu", "tags": "1110101000100111000001001001111110110001010111110001001000010100101100101222221122111122212121221122121111222111111212221222212121112121222112111111111111", "positions_angstrom": [[3.167, 3.834, 13.27], [1.793, 6.611, 10.957], [-0.01, 1.156, 10.21], [10.174, 3.996, 5.321], [5.373, 1.339, 11.83], [6.128, 1.006, 5.799], [5.599, 1.512, 10.237], [4.032, 7.667, 8.422], [0.287, 7.834, 7.637], [8.171, 8.088, 7.987], [5.912, -0.011, 12.468], [9.475, 1.37, 5.712], [5.433, 10.312, 6.694], [2.728, 4.048, 9.42], [9.584, 9.098, 9.961], [8.864, 0.064, 11.97], [9.619, 8.668, 8.387], [2.504, 10.096, 6.955], [2.319, 4.42, 5.7], [2.261, 8.677, 6.153], [0.765, 8.012, 6.093], [6.906, 6.884, 10.068], [1.303, 0.606, 6.582], [10.314, 9.224, 5.482], [8.258, 7.445, 12.241], [5.412, 8.695, 6.376], [7.575, 3.194, 5.623], [3.0, 2.931, 11.937], [4.099, 8.057, 12.113], [3.704, 3.635, 10.646], [6.889, 6.704, 11.658], [9.218, 0.175, 10.43], [10.051, 3.888, 9.914], [4.936, 7.294, 7.118], [6.912, 3.841, 13.056], [0.567, 2.636, 10.254], [6.409, 2.52, 7.926], [6.594, 1.3, 8.987], [6.242, 6.45, 7.566], [1.723, 2.807, 9.124], [8.523, 5.543, 8.545], [9.81, 7.238, 12.866], [10.264, 0.127, 6.366], [8.037, 0.932, 9.582], [1.384, 2.812, 11.67], [3.136, 6.738, 11.871], [6.778, 5.18, 12.135], [5.683, 7.586, 12.291], [9.132, 2.937, 6.03], [0.816, 5.0, 5.954], [6.099, 10.469, 8.176], [1.805, 7.858, 9.941], [6.217, 2.586, 6.3], [9.75, 4.507, 8.419], [1.893, 5.307, 10.021], [9.269, 3.171, 7.634], [0.504, 5.069, 7.552], [4.152, 6.164, 6.242], [0.719, 6.55, 5.389], [4.012, 8.943, 10.729], [3.755, 4.588, 6.472], [6.659, 4.286, 14.66], [2.544, 9.824, 8.547], [3.454, 4.271, 8.036], [0.398, 6.691, 11.79], [7.463, 6.754, 8.558], [6.004, 2.685, 12.52], [8.482, 3.462, 13.193], [3.888, 0.28, 6.552], [4.923, 3.544, 5.974], [3.134, 8.599, 9.405], [9.679, 10.195, 7.829], [1.883, 1.438, 14.349], [3.125, 2.564, 20.236], [0.399, 2.556, 20.431], [4.529, 7.805, 20.726], [3.157, 0.807, 22.187], [8.409, 0.808, 22.188], [8.986, 4.432, 14.829], [3.793, 3.312, 16.25], [0.393, 6.052, 20.435], [8.403, 4.306, 22.202], [1.759, 5.48, 16.396], [9.325, 4.273, 18.629], [9.606, 0.845, 18.622], [1.954, 7.729, 17.923], [9.776, 4.303, 20.727], [3.153, 4.304, 22.197], [0.718, 0.801, 22.246], [4.643, 9.435, 16.559], [3.116, 6.05, 20.239], [0.357, 3.788, 14.921], [8.366, 6.05, 20.241], [2.997, 6.011, 18.018], [8.376, 2.566, 20.241], [0.4, 9.55, 20.428], [3.752, 1.487, 12.139], [2.028, 9.792, 16.255], [1.867, 2.555, 21.819], [8.406, 7.803, 22.192], [1.769, 4.337, 18.64], [5.964, 7.81, 22.256], [5.72, 7.654, 16.755], [3.152, 9.423, 17.922], [9.67, 9.457, 16.436], [1.444, 2.422, 16.918], [4.529, 4.307, 20.726], [7.118, 2.558, 21.823], [5.646, 9.555, 20.435], [9.548, 5.746, 16.562], [6.625, 8.688, 15.22], [9.143, 2.885, 16.436], [7.252, 8.062, 17.999], [4.374, 4.35, 18.53], [6.837, 5.819, 16.981], [0.714, 7.804, 22.251], [5.538, 4.337, 16.427], [5.969, 0.807, 22.249], [9.781, 7.801, 20.724], [5.962, 4.306, 22.255], [6.379, 0.157, 15.84], [4.535, 0.808, 20.723], [3.154, 7.803, 22.194], [7.113, 6.056, 21.827], [5.65, 2.559, 20.434], [8.204, 2.35, 18.133], [5.642, 6.058, 20.44], [8.695, 9.546, 18.121], [3.123, 9.554, 20.238], [0.389, 4.168, 17.192], [8.397, 6.236, 18.15], [7.967, 0.514, 14.709], [1.866, 9.551, 21.819], [4.986, 1.187, 15.066], [8.375, 9.554, 20.239], [2.28, 3.252, 14.903], [0.712, 4.302, 22.253], [9.786, 0.803, 20.721], [7.116, 9.555, 21.821], [3.784, 0.847, 18.487], [6.51, 3.05, 17.505], [1.862, 6.05, 21.823], [4.434, 7.757, 18.522], [3.075, 2.718, 18.122], [10.154, 8.553, 13.722], [9.595, 6.07, 13.963], [3.384, 10.428, 14.641], [7.28, 0.501, 17.625], [10.239, 0.854, 15.232], [3.581, 8.772, 13.428], [9.684, 7.741, 18.596], [4.385, 6.126, 16.422], [0.607, 7.685, 15.919], [7.593, 9.51, 13.188]]}, "run_times": ["melt and quench of 2 cells with the learned potential PET-MAD, 64 runs (154 atoms): 2,233 to 4,545 s each on 4 vCPUs (AMD EPYC, Intel Xeon).", "r²SCAN relaxation, 128 runs (154 atoms): 103 to 852 s each on 16 vCPUs (AMD EPYC, Intel Xeon).", "HSE06 single point, 4 runs (154 atoms): 422 to 694 s each on 16 vCPUs (AMD EPYC)."]}